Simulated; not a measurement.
{"formula": "Mg2PoS", "space_group": "I-42d", "property": "refractive index and optical absorption", "method": {"name": "r²SCAN+rVV10 by independent particles, moved to HSE06's gap, without excitons, local fields, phonons or spin–orbit coupling", "program": "dft", "known_error": "In our tests on 54 crystals with direct gaps over 1.2 eV, it missed the refractive index measured below the gap by 3% on average, while Abbe numbers were about a quarter too high, and absorption near the edge was often only half the measured."}, "notes": ["If p, d or f levels of Po form a band edge, spin–orbit coupling mixes them, which can shrink the spread between polarisations.", "The onsets share the error of HSE06's gap. We have no test against measurement on compounds of Po or At, and in our tests on 56 of Tl, Pb or Bi, HSE06 without spin–orbit coupling missed the measured gap by 0.5 eV on average, and was usually too wide.", "The remaining notes are on the crystal's structure and ground state.", "Nearly all the compounds of Po from which the hull is built are copies of like elements' compounds, so a missing competing phase is likelier than usual.", "Without spin–orbit coupling, the gap in r²SCAN+rVV10 of a compound of Pb, Bi or Po can be far wider than the real one, as it is in PbTe and Bi₂Te₃.", "With spin–orbit coupling a gap in r²SCAN+rVV10 is usually too narrow, so it needn't be nearer the real one than the gap without."], "caution": "Some of these results are doubtful; see the notes after them.", "values": {"refractive_index_at_long_wavelengths": 2.31, "electronic_permittivity": 5.35, "refractive_index_at_589_nm": 2.48, "refractive_index_at_589_nm_by_polarisation": {"across c": 2.47, "along c": 2.5}, "birefringence_at_long_wavelengths": 0.0, "birefringence_at_589_nm": 0.029, "abbe_number": null, "onset_of_direct_absorption_at_1_per_μm_eV": 2.56, "onset_above_band_gap_eV": 0.15, "onset_of_direct_absorption_at_10_per_μm_eV": 3.63, "direct_absorption_at_589_nm_per_μm": 0, "efficiency_of_an_ideal_solar_cell_0.5_μm_thick_by_direct_absorption_percent": 11.0}, "structure": {"cell": {"a": 6.154, "c": 12.069}, "sites": [["Mg", "8d", 0.3035, 0.25, 0.125], ["Po", "4a", 0, 0, 0], ["S", "4b", 0, 0, 0.5]], "relaxed_in": "r²SCAN+rVV10", "starting_structure": "a guess, made by putting other elements into another crystal's structure, with its cell estimated from like compounds, by learned potentials and a fit to DFT's volumes"}, "ground_state": {"method": "r²SCAN+rVV10", "program": "dft", "energy_above_hull_meV_per_atom": 67, "magnetic_order": "none"}, "notes_on_the_results": {"notes": ["Every transition is moved up by 0.21 eV, which makes the least direct gap 2.41 eV, as in HSE06. That is also its band gap, to within 0.02 eV.", "The transition across r²SCAN+rVV10's least direct gap, at Γ, is allowed: its Kane energy 2|p|²/m is 3.35 eV, as a mean over polarisations (0.00 across c and 10 along c).", "Some polarisation reaches 1 per μm at 2.43 eV, and at 2.83 eV all of them do, a spread of 0.40 eV. By axis, it is first reached at 2.83 eV across c and 2.43 eV along c.", "Up to 9 eV, the mean ε₂, smoothed by 0.1 eV, has peaks of 10 at 5.0 eV and 8.2 at 7.3 eV.", "The mean index rises by 0.1713 from 656 to 486 nm, for an Abbe number of 8.7, which doesn't count, since the crystal absorbs at or near those wavelengths.", "Sunlight (AM1.5G) offers 7.5 mA/cm² above the band gap of 2.40 eV, of which a film 500 nm thick on a mirror, with no reflection at its front, absorbs 5.7. With only the radiative loss of a perfect absorber with that gap, a film's efficiency would be 11.0%.", "Spin–orbit coupling, which is left out, narrows the least direct gap by 0.43 eV, and may move the onsets by as much. The absorption at 589 nm could then be much stronger. A solar cell's efficiency could be far from this one."]}, "run_times": {"this_property": ["HSE06 single point with band energies (8 atoms, 75 k-points, bands at 5 k-points): 65 s on 16 vCPUs (Intel Xeon).", "r²SCAN+rVV10 single point with independent-particle optics, 2 runs (8 atoms, 75 k-points): 36 s (1 k-point for the optics, 16 empty bands) and 2.0 min (41 empty bands, k·p interpolation between the k-points) on 4 vCPUs (Intel Xeon).", "Together these used 28 vCPU-minutes."]}}